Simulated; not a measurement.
{"formula": "Zr4RhC2", "space_group": "Cmcm", "property": "Bader charges", "method": {"name": "r²SCAN, with Bader's analysis of the density", "program": "our DFT code", "known_error": "In our tests on over 100 crystals, our DFT code's and VASP's mean charges of an element differed by 0.01 e in the median, and by about 0.3 e at most, in perchlorates, where our DFT code's match a calculation with all the electrons."}, "notes": ["Sites are numbered by element in the order of the structure's list, and are given only where an element's atoms differ by 0.05 e or more.", "A Bader charge is not an oxidation state: in a salt it's usually smaller, and in an alloy it also counts how the atoms share the space.", "Our own script averages the atoms' charges, and gives any maximum of the density on a bond between two like atoms of a non-metal or metalloid to those atoms.", "Electrons between the atoms, as in an electride, count as an atom's unless the density has a maximum there."], "structure": {"cell": {"a": 3.356, "b": 11.232, "c": 12.048}, "sites": [["Zr", "4a", 0, 0, 0], ["Zr", "4c", 0, 0.4325, 0.25], ["Zr", "8f", 0, 0.269, 0.6083], ["Rh", "4c", 0, 0.1094, 0.25], ["C", "8f", 0, 0.3649, 0.0601]], "relaxed_in": "r²SCAN", "starting_structure": "a calculated one from the Alexandria database"}, "values": {"mean_charges_e": {"Zr": 1.62, "Rh": -2.18, "C": -2.14}, "charges_of_unlike_sites_e": {"Zr1": 1.81, "Zr2": 1.33, "Zr3": 1.67}, "mean_basin_volumes_Å3": {"Zr": 14.1, "Rh": 26.4, "C": 15.3}}, "ground_state": {"method": "r²SCAN", "program": "our DFT code", "energy_above_hull_meV_per_atom": 56, "magnetic_order": "none"}, "run_times": {"this_property": ["Our DFT code, r²SCAN single point with Bader charges (14 atoms, 450 k-points): 13 s on 16 vCPUs (AMD EPYC)."]}}